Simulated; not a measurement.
{"formula": "AgAlCr4Te8", "space_group": "F-43m", "property": "Bader charges", "method": {"name": "r²SCAN+rVV10, with Bader's analysis of the density", "program": "our DFT code", "known_error": "In our tests on over 100 crystals, our DFT code's and VASP's mean charges of an element differed by 0.01 e in the median, and by about 0.3 e at most, in perchlorates, where our DFT code's match a calculation with all the electrons."}, "notes": ["Sites are numbered by element in the order of the structure's list, and are given only where an element's atoms differ by 0.05 e or more.", "A Bader charge is not an oxidation state: in a salt it's usually smaller, and in an alloy it also counts how the atoms share the space.", "Our own script averages the atoms' charges, and gives any maximum of the density on a bond between two like atoms of a non-metal or metalloid to those atoms.", "The values leave out spin–orbit coupling.", "The remaining notes are on the crystal's structure and ground state.", "r²SCAN+rVV10 can choose the wrong magnetic order, or give one to a crystal that really has none."], "caution": "The crystal's structure or ground state is in some doubt; see the notes after the results.", "structure": {"cell": {"a": 11.445}, "sites": [["Ag", "4a", 0, 0, 0], ["Al", "4c", 0.25, 0.25, 0.25], ["Cr", "16e", 0.6279, 0.6279, 0.6279], ["Te", "16e", 0.3837, 0.3837, 0.3837], ["Te", "16e", 0.8629, 0.8629, 0.8629]], "relaxed_in": "r²SCAN+rVV10", "starting_structure": "a calculated one, made by putting other elements into a structure from the Materials Project or the Crystallography Open Database and relaxing it with the learned potential PET-OMat"}, "values": {"mean_charges_e": {"Ag": 0.13, "Al": 1.95, "Cr": 1.02, "Te": -0.77}, "charges_of_unlike_sites_e": {"Te1": -0.98, "Te2": -0.56}, "mean_basin_volumes_Å3": {"Ag": 24.4, "Al": 9.3, "Cr": 12.4, "Te": 36.5}}, "ground_state": {"method": "r²SCAN+rVV10", "program": "our DFT code", "energy_above_hull_meV_per_atom": 0, "magnetic_order": "ferromagnetic", "kind_of_order_is_decided_in_this_method": false}, "notes_on_the_results": {"notes": ["The remaining notes are on the crystal's structure and ground state.", "The magnetic order is undecided, since the lowest states are too close to rank with confidence.", "The gap depends on the order: in r²SCAN+rVV10 and on the same k-points, another state, with opposed spins and no net moment, has a gap that is 0.45 eV wider.", "Calculated moments can open a gap as narrow as this crystal's in one that is really a metal, as r²SCAN's do in TaSe₂, though a real gap may also be wider."]}, "run_times": {"this_property": ["Our DFT code, r²SCAN+rVV10 single point with Bader charges (14 atoms, 128 k-points, spin-polarised): 1.9 min on 4 vCPUs (AMD EPYC)."]}}